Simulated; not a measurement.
{"formula": "YAuSi3", "space_group": "P2/m", "property": "electric field gradients and quadrupole couplings", "method": {"name": "r²SCAN", "program": "dft", "known_error": "These runs use's own PAW data, which differ from the ground state's."}, "notes": ["The gradients are for atoms at rest. Vzz is the tensor's principal value of largest size. A coupling is the size of eQVzz/h, for the isotope's tabulated quadrupole moment Q (Stone, IAEA, INDC(NDS)-0833, 2021). A site's number counts its element's sites in the structure's order.", "Spin–orbit coupling is left out, which can move the gradients at and beside Au. In our tests it moved some heavy elements' by next to nothing, and Bi's in Bi₂Se₃ by over half."], "caution": "Some of these results are doubtful; see the notes after them.", "values": {"sites": {"Y": {"Vzz_1e21_V_per_m2": 1.58, "asymmetry": 0.14}, "Au": {"Vzz_1e21_V_per_m2": -17.8, "asymmetry": 0.09, "Vzz_axis": "at 15° to its shortest bond (to Si)", "isotope": "197Au", "quadrupole_coupling_size_MHz": 236, "highest_NQR_line_MHz": 118}, "Si1": {"Vzz_1e21_V_per_m2": -1.43, "asymmetry": 0.77}, "Si2": {"Vzz_1e21_V_per_m2": -3.16, "asymmetry": 0.79}, "Si3": {"Vzz_1e21_V_per_m2": 3.55, "asymmetry": 0.05}}}, "structure": {"cell": {"a": 4.328, "b": 3.948, "c": 11.053, "beta": 98.7}, "sites": [["Y", "2m", 0.1964, 0, 0.347], ["Au", "2n", 0.3147, 0.5, 0.7708], ["Si", "2m", 0.432, 0, 0.0986], ["Si", "2n", 0.1019, 0.5, 0.1062], ["Si", "2n", 0.2716, 0.5, 0.5494]], "relaxed_in": "r²SCAN", "starting_structure": "a calculated one from the Alexandria database"}, "ground_state": {"method": "r²SCAN", "program": "dft", "energy_above_hull_meV_per_atom": 97, "magnetic_order": "none"}, "notes_on_the_results": {"notes": ["By Löwdin's projections in the DFT code, Au's d orbitals hold 9.51 electrons, and dxy + dx²−y² − (dxz + dyz)/2 − dz² is +0.04, with z along the axis of Vzz. These counts move charge from anions to cations, so they compare only between sites with like neighbours, and to about 0.03 electron. A positive imbalance makes Vzz more positive, but uneven p orbitals, which aren't counted, often outweigh it.", "The gradient at Au is less sure than the known error says. Those of linear gold(I) were 11 to 38% too small, and those of square-planar gold(III) up to 1.9 mm/s off, most of all where the measured one is near zero.", "At Y, Si1, Si2 and Si3, a coarser mesh of k-points may change the gradient by up to a quarter, or by 0.04 × 10²¹ V/m² where it is small."]}, "run_times": {"this_property": ["r²SCAN single point with electric field gradients (10 atoms, 2,160 k-points): 72 s on 16 vCPUs (Intel Xeon).", "r²SCAN single point with electric field gradients on a coarser k-mesh as a check (10 atoms, 1,080 k-points): 97 s on 4 vCPUs (Intel Xeon).", "r²SCAN single point (10 atoms, 480 k-points): 9 s on 16 vCPUs (AMD EPYC).", "Together these used 28 vCPU-minutes."]}}